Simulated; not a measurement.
{"material": "amorphous Si₉₁B₉ oxynitride with 71% N", "family": "silicate glasses and oxynitrides", "design": {"base": "Si", "second": "B", "second_percent": 9, "third": null, "third_percent": 0, "fourth": null, "fourth_percent": 0, "nitrogen": 71}, "nominal_atomic_percent": {"B": 3.68, "N": 41.94, "O": 17.13, "Si": 37.25}, "method": "One cell of this glass, which learned potentials quenched from the melt and DFT then relaxed. One cell's values scatter about the glass's. Springs kept the hot anions from pairing. So fast a quench leaves more disorder than a real glass has, and the composition may really crystallise or unmix. VASP then calculated the cells in r²SCAN+rVV10 at one k-point, without spin. A learned potential proposes how the ions follow a strain or a field, and directions in which it slides are pinned. That can leave one cell's modulus a fifth too high. The moduli are Voigt's averages, an upper bound. Neighbours are counted within 1.32 times the cation's usual distance to its three nearest anions, and their means are over the cations. The mean bond length averages each kind of bond's median. The formation energy is from the elements' crystals and molecules, with no correction. The electrons' responses are plain r²SCAN's. The spectrum is of independent electrons on a finer mesh, with the empty bands raised by HSE06's shift. Tauc's line is fitted where α is 30,000 to 200,000 per cm, and no gap is given where it ends well below the cells' lowest transitions. The index is at 633 nm, from ε∞ in a finite field, with that spectrum's dispersion.", "check_against_measurements": {"summary": "Against measurements on dense films and bulk glasses of oxides and oxynitrides, this method's mean error, and its root-mean-square error in a change, were: density 1% low and 5% (45 cases); Young's modulus 18% low and 21% (29 cases); index 1% high and 3% (34 cases); dielectric constant κ 3% low and 37% (76 cases); Tauc gap 13% low and 23% (31 cases, and 1 with no value). Over amorphous materials of all sorts, they were 1% high and 2% for 50 bond lengths, and 1% high and 13% for 53 coordination numbers. No formation energy or thermal conductivity was compared.", "properties": {"density": {"bar": "met", "least_change_taken_as_resolved": "12%"}, "Young's modulus": {"bar": "missed, with an error in a change of 21% (23% among films), against a bar of 11% and 64% for predicting no change", "least_change_taken_as_resolved": "26%"}, "refractive index": {"bar": "missed, with an error in a change of 4.1% among films, against a bar of 3.5% and 19% for predicting no change", "least_change_taken_as_resolved": "7%"}, "dielectric constant κ": {"bar": "missed, with an error in a change of 37% (45% among films), against a bar of 15% and 90% for predicting no change", "least_change_taken_as_resolved": "57%"}, "Tauc gap": {"bar": "missed, with an error in a change of 23%, against a bar of 9% and 39% for predicting no change", "least_change_taken_as_resolved": "26%"}, "mean bond length": {"bar": "missed, with an error in a change of 2.7% among films, against a bar of 2% and 22% for predicting no change", "least_change_taken_as_resolved": "4%"}, "mean coordination number": {"bar": "missed, with an error in a change of 13% (15% among films), against a bar of 10% and 69% for predicting no change", "least_change_taken_as_resolved": "17%"}}}, "caution": "Some of these results are doubtful; see the notes after them.", "atoms_in_the_cell": {"B": 3, "N": 41, "O": 17, "Si": 37}, "density_g_per_cm3": 2.838, "youngs_modulus_gpa": 195.962, "mean_coordination": 3.925, "mean_bond_length_angstrom": 1.692, "formation_energy_ev_per_atom": -1.524, "static_dielectric_constant": 7.258, "refractive_index": 1.873, "tauc_gap_ev": 4.923, "bulk_modulus_gpa": 135.142, "shear_modulus_gpa": 77.866, "electronic_dielectric_constant": 3.428, "hse06_gap_between_levels_at_gamma_ev": 4.803, "failures": [], "structure_from_the_learned_potential": {"cubic_cell_side_angstrom": 10.403, "positions_angstrom": {"B": [[9.338, 3.928, 3.016], [10.4, 4.446, 5.277], [5.921, 5.608, 6.13]], "N": [[8.592, 8.794, 0.371], [6.894, 2.64, 7.342], [4.961, 8.951, 8.067], [4.789, 1.226, 8.546], [2.21, 4.033, 3.071], [9.681, 8.409, 2.992], [0.996, 6.34, 2.133], [7.124, 8.856, 3.675], [9.156, 1.259, 6.842], [8.882, 3.6, 9.098], [4.806, 2.283, 5.732], [0.916, 2.751, 8.187], [6.302, 0.206, 6.053], [2.139, 8.74, 3.514], [0.876, 4.43, 10.139], [4.637, 8.76, 5.019], [7.382, 5.189, 8.131], [9.637, 4.166, 6.531], [2.311, 5.328, 7.789], [5.463, 0.843, 3.29], [1.052, 5.706, 5.192], [5.514, 10.004, 0.424], [4.983, 6.165, 9.068], [0.842, 7.289, 9.842], [9.331, 4.726, 4.089], [9.392, 3.18, 1.978], [6.756, 4.742, 5.345], [9.648, 9.127, 8.162], [1.015, 1.293, 2.733], [4.945, 4.747, 6.777], [4.82, 8.191, 2.563], [7.28, 0.114, 8.647], [3.467, 7.801, 0.314], [6.132, 6.977, 6.578], [3.398, 10.342, 1.649], [0.969, 9.227, 1.301], [1.421, 7.99, 7.111], [6.375, 7.051, 0.954], [7.496, 7.654, 9.002], [3.355, 6.217, 3.719], [0.699, 2.999, 5.144]], "O": [[1.001, 0.12, 6.693], [3.332, 0.059, 6.642], [9.85, 6.324, 7.919], [9.034, 0.475, 1.909], [9.09, 6.095, 0.527], [4.263, 5.274, 1.304], [3.015, 1.638, 4.032], [6.045, 3.414, 9.773], [4.563, 2.167, 0.832], [3.604, 6.929, 6.625], [8.566, 6.976, 5.13], [4.817, 3.579, 3.346], [2.116, 9.602, 9.067], [0.066, 1.678, 0.135], [7.016, 6.196, 3.246], [9.235, 9.436, 5.443], [3.432, 3.522, 9.228]], "Si": [[4.667, 2.551, 9.644], [4.726, 0.894, 6.81], [1.958, 10.265, 2.484], [9.043, 4.934, 7.88], [8.649, 8.412, 4.365], [10.352, 2.605, 6.693], [1.715, 5.587, 3.6], [5.585, 10.146, 9.068], [1.942, 8.5, 10.28], [7.916, 7.209, 0.195], [4.562, 2.121, 4.076], [7.469, 1.041, 7.144], [1.902, 6.449, 6.519], [9.854, 10.117, 6.763], [7.927, 5.62, 4.483], [3.685, 7.941, 3.803], [9.527, 9.39, 1.587], [4.9, 0.793, 1.599], [5.921, 3.469, 6.228], [4.899, 8.161, 6.618], [4.319, 8.984, 1.147], [6.492, 6.607, 8.221], [7.232, 3.602, 8.724], [10.343, 3.007, 9.627], [0.185, 7.697, 8.291], [8.237, 9.194, 9.109], [2.152, 9.62, 7.405], [0.361, 5.931, 0.473], [0.877, 7.963, 2.63], [1.664, 2.54, 3.807], [3.98, 5.647, 7.787], [4.758, 6.507, 0.331], [5.93, 9.899, 4.46], [6.406, 7.582, 2.645], [3.811, 4.748, 2.796], [10.075, 1.705, 1.728], [1.925, 4.016, 8.78]]}}, "structure_relaxed_by_dft": {"cubic_cell_side_angstrom": 10.391, "positions_angstrom": {"B": [[9.319, 3.915, 3.015], [0.006, 4.44, 5.273], [5.902, 5.613, 6.097]], "N": [[8.587, 8.774, 0.371], [6.873, 2.645, 7.341], [4.931, 8.956, 8.055], [4.769, 1.234, 8.547], [2.217, 4.024, 3.066], [9.66, 8.39, 2.993], [0.998, 6.329, 2.133], [7.111, 8.84, 3.679], [9.143, 1.267, 6.835], [8.885, 3.587, 9.084], [4.793, 2.286, 5.722], [0.932, 2.738, 8.176], [6.294, 0.225, 6.041], [2.132, 8.719, 3.525], [0.885, 4.419, 10.131], [4.628, 8.766, 5.017], [7.385, 5.188, 8.142], [9.642, 4.156, 6.529], [2.298, 5.325, 7.778], [5.463, 0.849, 3.281], [1.066, 5.697, 5.187], [5.5, 10.003, 0.427], [4.977, 6.153, 9.051], [0.841, 7.277, 9.835], [9.332, 4.721, 4.082], [9.399, 3.179, 1.969], [6.751, 4.738, 5.327], [9.634, 9.126, 8.156], [1.013, 1.287, 2.724], [4.928, 4.745, 6.749], [4.819, 8.172, 2.566], [7.262, 0.116, 8.633], [3.465, 7.791, 0.308], [6.12, 6.974, 6.559], [3.392, 10.314, 1.669], [0.961, 9.213, 1.306], [1.421, 7.997, 7.103], [6.36, 7.036, 0.952], [7.48, 7.653, 8.991], [3.366, 6.203, 3.71], [0.706, 2.987, 5.13]], "O": [[0.998, 0.129, 6.678], [3.326, 0.071, 6.637], [9.851, 6.321, 7.891], [9.006, 0.47, 1.926], [9.081, 6.075, 0.524], [4.256, 5.26, 1.29], [3.024, 1.629, 3.998], [6.055, 3.39, 9.782], [4.513, 2.168, 0.834], [3.599, 6.917, 6.613], [8.566, 6.966, 5.137], [4.826, 3.578, 3.332], [2.095, 9.613, 9.071], [0.05, 1.651, 0.133], [7.042, 6.197, 3.228], [9.227, 9.437, 5.432], [3.453, 3.558, 9.199]], "Si": [[4.658, 2.556, 9.638], [4.718, 0.905, 6.81], [1.956, 10.244, 2.503], [9.041, 4.929, 7.87], [8.635, 8.402, 4.366], [10.354, 2.591, 6.683], [1.721, 5.579, 3.598], [5.568, 10.139, 9.061], [1.937, 8.492, 10.273], [7.905, 7.19, 0.19], [4.569, 2.124, 4.067], [7.455, 1.049, 7.135], [1.896, 6.452, 6.515], [9.84, 10.113, 6.759], [7.93, 5.611, 4.477], [3.684, 7.93, 3.808], [9.507, 9.376, 1.595], [4.876, 0.796, 1.598], [5.91, 3.472, 6.218], [4.885, 8.155, 6.609], [4.321, 8.963, 1.151], [6.482, 6.605, 8.201], [7.236, 3.597, 8.726], [10.34, 2.986, 9.616], [0.186, 7.696, 8.286], [8.223, 9.19, 9.103], [2.147, 9.619, 7.406], [0.366, 5.92, 0.48], [0.87, 7.95, 2.632], [1.667, 2.532, 3.791], [3.968, 5.621, 7.782], [4.753, 6.497, 0.32], [5.921, 9.895, 4.453], [6.402, 7.574, 2.637], [3.813, 4.741, 2.787], [10.053, 1.693, 1.728], [1.925, 4.012, 8.768]]}}, "notes_on_the_results": {"known_limit": "Over the 6 cells of amorphous Si₉₁B₉ oxynitride with 71% N, 3 of the 22 B atoms have only two neighbours. The learned potential's fast quench often leaves such atoms, so boron's coordination here, and the properties that depend on it, needn't be a real glass's."}, "run_times": ["melt and quench on the learned potential PET-MAD-S 1.6 (with VASP's single points, to correct its pressure), 6 runs (98 to 100 atoms): 4,266 to 7,765 s each on 4 vCPUs (AMD EPYC).", "r²SCAN+rVV10 relaxation in VASP, 6 runs (98 to 100 atoms): 158 to 350 s each on 16 vCPUs (AMD EPYC).", "r²SCAN response to a field in VASP, 4 runs (98 to 100 atoms): 655 to 765 s each on 16 vCPUs (AMD EPYC).", "r²SCAN+rVV10 force constants in VASP, 4 runs (98 to 100 atoms): 368 to 587 s each on 16 vCPUs (AMD EPYC, Intel Xeon).", "r²SCAN+rVV10 elastic constants in VASP, 6 runs (98 to 100 atoms): 485 to 1,038 s each on 16 vCPUs (AMD EPYC, Intel Xeon).", "HSE06 levels in VASP, 4 runs (98 to 100 atoms): 64 to 117 s each on 16 vCPUs (AMD EPYC, Intel Xeon).", "r²SCAN optical spectrum in VASP, 4 runs (98 to 100 atoms): 381 to 942 s each on 16 vCPUs (AMD EPYC)."]}